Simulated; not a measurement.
{"formula": "Ba3Al3N5", "space_group": "P-1", "property": "band gap under pressure", "method": {"name": "r²SCAN, from cells of slightly less and more volume with the shape and atoms relaxed, at 0 K", "program": "dft", "known_error": "In our tests of r²SCAN on nine mostly stiff crystals without moments, the gap's dE/d ln V was on average 1.0 eV from the measured one and its dE/dP 7 meV per GPa, though a soft crystal's error per GPa can be many times that."}, "notes": ["The remaining notes are on the crystal's structure and ground state.", "The gap in r²SCAN is typically 20 to 30% too narrow, by our tests."], "caution": "Some of these results are doubtful; see the notes after them.", "structure": {"cell": {"a": 5.876, "b": 7.566, "c": 8.786, "alpha": 108.76, "beta": 100.74, "gamma": 96.78}, "sites": [["Ba", "2i", 0.1625, 0.1581, 0.217], ["Ba", "2i", 0.1647, 0.3558, 0.882], ["Ba", "2i", 0.3096, 0.9285, 0.6107], ["Al", "2i", 0.1966, 0.47, 0.5806], ["Al", "2i", 0.4017, 0.6077, 0.2933], ["Al", "2i", 0.4157, 0.8195, 0.9772], ["N", "2i", 0.1317, 0.5475, 0.39], ["N", "2i", 0.2806, 0.0154, 0.9223], ["N", "2i", 0.3142, 0.7185, 0.1314], ["N", "2i", 0.3189, 0.2438, 0.5448], ["N", "2i", 0.4361, 0.6115, 0.7812]], "relaxed_in": "r²SCAN", "starting_structure": "a calculated one from the Materials Project"}, "values": {"gap_slope_with_pressure_meV_per_GPa": 1.6, "gap_slope_with_log_volume_eV": -0.17, "least_direct_gap_slope_with_log_volume_eV": -0.45, "hydrostatic_bulk_modulus_GPa": 102}, "ground_state": {"method": "r²SCAN", "program": "dft", "energy_above_hull_meV_per_atom": 42, "band_gap_eV": 2.11, "magnetic_order": "none"}, "notes_on_the_results": {"notes": ["With 2% less and more volume (steps of 0.02 in ln V), and the shape and atoms relaxed, the pressure changes by +2.12 and −1.94 GPa, which is a bulk modulus of 102 GPa. Each 1% of volume changes a by 0.36%, b by 0.31% and c by 0.32%, and the angles too.", "The r²SCAN gap changes by +3 meV when squeezed and by −4 meV when stretched, so dE/d ln V is −0.17 eV and dE/dP is 1.6 meV per GPa.", "The least direct gap changes by +7 meV when squeezed and by −11 meV when stretched, so its dE/d ln V is −0.45 eV and its dE/dP is 4.4 meV per GPa.", "A slope of under 1 eV in the volume is within the method's error, so even its sign is unsure."]}, "run_times": {"this_property": ["r²SCAN relaxation in a fixed cell, 9 runs (22 atoms, 112 k-points): from 17 s (3 steps) to 34 s (4 steps) on 16 vCPUs (AMD EPYC), summing to 4.2 min.", "r²SCAN single point with band energies, 3 runs (22 atoms, 36 k-points): from 13 s (bands at 79 k-points) to 14 s (bands at 78 k-points) on 16 vCPUs (AMD EPYC), summing to 40 s.", "Together these used 78 vCPU-minutes."]}}